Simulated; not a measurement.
{"formula": "BiAuSeS", "space_group": "R3m", "property": "piezoelectric response", "method": {"name": "r²SCAN+rVV10, from the Berry phases and stresses of strained cells, the Born charges and the vibrations at Γ, at 0 K, with the response to a field in r²SCAN", "program": "dft", "known_error": "In our tests of r²SCAN on three crystals like wurtzite, d₃₃ was 2 to 20% from the measured one, and a soft crystal's coefficients, or those whose electrons' and atoms' parts largely cancel, can be much further off."}, "notes": ["The coefficients are the independent ones of one domain, in Voigt's notation, with x along a and y in the plane of a and b. e is for a held strain, and d for a free crystal. Both change sign in the inverted crystal.", "The values leave out spin–orbit coupling.", "The remaining notes are on the crystal's structure and ground state.", "Without spin–orbit coupling, the gap in r²SCAN+rVV10 of a compound of Pb, Bi or Po can be far wider than the real one, as it is in PbTe and Bi₂Te₃.", "With spin–orbit coupling a gap in r²SCAN+rVV10 is usually too narrow, so it needn't be nearer the real one than the gap without."], "values": {"largest_longitudinal_e_C_per_m2": null, "largest_longitudinal_d_pC_per_N": null, "largest_shear_d_pC_per_N": null, "size_of_hydrostatic_d_pC_per_N": null, "largest_longitudinal_g_mV_m_per_N": null, "largest_thickness_coupling_k2_percent": null, "largest_shear_thickness_coupling_k2_percent": null, "largest_clamped_film_e31f_C_per_m2": null, "largest_harvesting_figure_GPa": null, "e_C_per_m2": null, "d_pC_per_N": null}, "structure": {"cell": {"a": 4.242, "c": 22.924}, "sites": [["Bi", "3a", 0, 0, 0], ["Au", "3a", 0, 0, 0.4933], ["Se", "3a", 0, 0, 0.5974], ["S", "3a", 0, 0, 0.3946]], "relaxed_in": "r²SCAN+rVV10", "starting_structure": "a calculated one from the Alexandria database"}, "ground_state": {"method": "r²SCAN+rVV10", "program": "dft", "energy_above_hull_meV_per_atom": 126, "magnetic_order": "none"}, "notes_on_the_results": {"notes": ["No reliable coefficients were found. With the atoms free, the lowest eigenvalue of the elastic constants, which counts a shear's constant twice, is 0.0 GPa. That rests on the vibration at 192 cm⁻¹, a small error in which would change it greatly, so the calculation can't tell whether the crystal is mechanically stable. The lowest eigenvalue belongs to a strain in the proportions ε₁ = −0.1, ε₂ = 0.1, ε₄ = 1, with x along a and y in the plane of a and b. What the strained cells gave in r²SCAN+rVV10 follows. Those numbers are for a cell that is held in this shape, and don't count as results. Elastic constants, with the atoms free and no field: C₁₁ = 51.5, C₁₂ = 31.8, C₁₃ = 55.7, C₃₃ = 159, C₄₄ = 0.8 and C₁₄ = 2.8 GPa. Piezoelectric stress coefficients, with x along a and y in the plane of a and b: e₁₅ = 0.17, e₂₂ = 0.04, e₃₁ = −0.04 and e₃₃ = −0.14 C/m²."]}, "run_times": {"this_property": ["r²SCAN+rVV10 finite-difference Γ-point phonons with their ground state (4 atoms, 196 k-points): 25 s on 16 vCPUs (Intel Xeon).", "r²SCAN DFPT permittivity and Born charges with their ground state (4 atoms, 196 k-points, further k-points of its own for the field's response): 42 s on 4 vCPUs (AMD EPYC).", "r²SCAN+rVV10 single point with Berry-phase polarisation, 5 runs (4 atoms, 8×8×8 k-mesh): 22 to 40 s each on 4 vCPUs (Intel Xeon), summing to 3.0 min.", "Together these used 21 vCPU-minutes."]}}